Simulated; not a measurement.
{"formula": "BaNd2NiO5", "space_group": "Immm", "property": "band gap", "method": {"name": "HSE06, without phonons or spin–orbit coupling", "program": "our DFT code", "known_error": "In our tests on 44 magnetic insulators of 3d metals, HSE06 missed the measured gap, mostly an edge of absorption, by 0.7 eV on average, and was usually too wide."}, "notes": ["Whether the gap is direct is judged in the zone of the magnetic cell, which is twice as large as the crystal's primitive cell and folds its bands.", "Real 4f levels can lie within the gap, and absorb light below it.", "Excitations within a partly filled d shell can absorb light far below this gap.", "The remaining notes are on the crystal's structure and ground state.", "Nd is calculated as trivalent, with its 4f electrons held in the core, so their moment and levels are left out. Its PAW file is pslibrary's, regenerated with an added f projector that was set by agreement with VASP.", "r²SCAN+U can choose the wrong magnetic order, or give one to a crystal that really has none."], "structure": {"cell": {"a": 3.838, "b": 5.943, "c": 11.74}, "sites": [["Ba", "2a", 0, 0, 0], ["Nd", "4j", 0.5, 0, 0.2975], ["Ni", "2c", 0.5, 0.5, 0], ["O", "2d", 0.5, 0, 0.5], ["O", "8l", 0, 0.2415, 0.3558]], "relaxed_in": "r²SCAN+U (U = 2.4 eV on Ni)", "starting_structure": "a measured one from the Crystallography Open Database"}, "values": {"band_gap_eV": 3.53, "gap_type": "indirect", "least_direct_gap_eV": 3.74, "sizes_of_the_largest_moments_within_atomic_spheres_μB": {"Ni": 1.64}}, "ground_state": {"method": "r²SCAN+U", "program": "our DFT code", "energy_above_hull_meV_per_atom": 0, "band_gap_eV": 2.6, "magnetic_order_without_4f_moments": "antiferromagnetic"}, "run_times": {"this_property": ["Our DFT code, HSE06 single point with band energies (18 atoms, 3×3×3 k-mesh, bands at 5 k-points, spin-polarised): 10 min on 16 vCPUs (Intel Xeon)."]}}